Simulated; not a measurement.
{"formula": "Sr3PdZn", "space_group": "P2_1/m", "property": "Bader charges", "method": {"name": "r²SCAN, with Bader's analysis of the density", "program": "our DFT code", "known_error": "In our tests on over 100 crystals, our DFT code's and VASP's mean charges of an element differed by 0.01 e in the median, and by about 0.3 e at most, in perchlorates, where our DFT code's match a calculation with all the electrons."}, "notes": ["Sites are numbered by element in the order of the structure's list, and are given only where an element's atoms differ by 0.05 e or more.", "A Bader charge is not an oxidation state: in a salt it's usually smaller, and in an alloy it also counts how the atoms share the space.", "Our own script averages the atoms' charges, and gives any maximum of the density on a bond between two like atoms of a non-metal or metalloid to those atoms.", "Electrons between the atoms, as in an electride, count as an atom's unless the density has a maximum there."], "structure": {"cell": {"a": 7.42, "b": 4.305, "c": 11.191, "beta": 102.47}, "sites": [["Sr", "2e", 0.2244, 0.25, 0.0715], ["Sr", "2e", 0.2512, 0.25, 0.4392], ["Sr", "2e", 0.7632, 0.25, 0.239], ["Pd", "2e", 0.9207, 0.25, 0.7728], ["Zn", "2e", 0.5678, 0.25, 0.7213]], "relaxed_in": "r²SCAN", "starting_structure": "a calculated one from the Alexandria database"}, "values": {"mean_charges_e": {"Sr": 1.12, "Pd": -2.01, "Zn": -1.36}, "charges_of_unlike_sites_e": {"Sr1": 1.15, "Sr2": 1.16, "Sr3": 1.06}, "mean_basin_volumes_Å3": {"Sr": 27.8, "Pd": 46.6, "Zn": 44.5}}, "ground_state": {"method": "r²SCAN", "program": "our DFT code", "energy_above_hull_meV_per_atom": 45, "magnetic_order": "none"}, "run_times": {"this_property": ["Our DFT code, r²SCAN single point with Bader charges (10 atoms, 280 k-points): 18 s on 16 vCPUs (AMD EPYC)."]}}